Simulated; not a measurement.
{"formula": "Mg2ZrZn3", "space_group": "P4/mmm", "property": "plasma frequency and Fermi velocity", "method": {"name": "r²SCAN", "program": "The DFT code and BoltzTraP2 26.3.1", "known_error": "In our tests on 28 metals, its plasma frequencies missed the measured ones by 13% in the median and were mostly too high, most of all in the magnets Fe and FeSn, at 1.7 and 2.6 times the measured."}, "notes": ["BoltzTraP2 interpolated the bands from 1200 irreducible k-points. The sums over the Fermi surface are at 300 K, without spin–orbit coupling. The plasma frequency is Drude's, unscreened. All electrons are taken to have one mean free path λ, which isn't calculated. Correlations that make electrons heavier are left out."], "values": {"plasma_frequency_eV": 4.56, "rms_fermi_velocity_1e5_m_per_s": 6.2, "resistivity_times_mean_free_path_1e-16_ohm_m2": 15.9, "lowest_plasma_frequency_eV": 3.46, "highest_plasma_frequency_eV": 5.02, "resistivity_times_mean_free_path_along_best_axis_1e-16_ohm_m2": 13.4, "resistivity_times_mean_free_path_along_worst_axis_1e-16_ohm_m2": 24.8}, "structure": {"cell": {"a": 3.197, "c": 10.273}, "sites": [["Mg", "2g", 0, 0, 0.3365], ["Zr", "1a", 0, 0, 0], ["Zn", "1d", 0.5, 0.5, 0.5], ["Zn", "2h", 0.5, 0.5, 0.176]], "relaxed_in": "r²SCAN", "starting_structure": "a calculated one from the Alexandria database"}, "ground_state": {"method": "r²SCAN", "program": "dft", "energy_above_hull_meV_per_atom": 60, "magnetic_order": "none"}, "notes_on_the_results": {"notes": ["The plasma frequency is 5.02 eV in the ab plane and 3.46 along c, with a root mean square of 4.56. On their own k-mesh, these sums have 0.36 states per eV and atom at the Fermi level.", "The resistivity times λ is 13.4 × 10⁻¹⁶ Ω m² in the ab plane and 24.8 along c, with a harmonic mean of 15.9."]}, "run_times": {"this_property": ["r²SCAN single point with band energies, 5 runs (6 atoms, 432 k-points): from 11 s (bands at 84 k-points) to 17 s (bands at 320 k-points) on 4 vCPUs (AMD EPYC), summing to 70 s.", "r²SCAN single point with band energies, 2 runs (6 atoms, 432 k-points): 9 s (bands at 462 k-points) and 10 s (bands at 1,200 k-points) on 16 vCPUs (AMD EPYC).", "BoltzTraP2, band interpolation and Boltzmann transport, 4 runs (6 atoms, 5 bands): from 8 s (84 irreducible k-points) to 22 s (1,200 irreducible k-points) on 4 vCPUs (AMD EPYC), summing to 53 s.", "Together these used 13 vCPU-minutes."]}}